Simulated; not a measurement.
{"formula": "Li2O2", "space_group": "P-6m2", "property": "Pockels effect", "method": {"name": "r²SCAN perturbation theory for χ⁽²⁾, the Raman tensors, the Born charges and the vibrations at Γ, in a clamped cell at 0 K and at low optical frequency", "program": "The DFT code, with our own scripts for combining those by Veithen, Gonze and Ghosez's formula", "known_error": "In our tests on ten bulk crystals with gaps over 1.5 eV in r²SCAN, a main entry was typically 16% from the measured one and 0.6 to 1.3 times it, but three or four times off against films of AlN and GaN, and other entries were rougher."}, "notes": ["r is in Voigt's notation, with x along a and z along c. Symmetry gives the entries that aren't listed, and all change sign in the inverted crystal.", "Each largest value is over all polarisations of the light and directions of the field. The field's sense, which isn't given, is the one that makes r positive, and its parts' signs follow that.", "A field E changes the refractive index n by −n³rE/2.", "The remaining notes are on the crystal's structure and ground state.", "The gap in r²SCAN is typically 20 to 30% too narrow, by our tests."], "caution": "The crystal's structure or ground state is in some doubt; see the notes after the results.", "values": {"largest_r_pm_per_V": 1.81, "largest_n3r_pm_per_V": 6.76, "largest_n3r_over_the_permittivity_along_the_field_pm_per_V": 0.89, "of_the_largest_r": {"light_polarised": "along a", "field": "at θ = 90° from z and φ = 90° from x", "electrons_part_pm_per_V": 0.92, "ions_part_pm_per_V": 0.89, "clamped_permittivity_along_the_field": 7.57, "vibrations_that_give_most": [{"frequency_cm-1": 285, "part_pm_per_V": 0.84, "kinetic_energy": "86% on Li and 14% on O"}]}, "r_pm_per_V": {"r22": 1.81}, "electrons_parts_pm_per_V": {"r22": 0.92}, "ions_parts_pm_per_V": {"r22": 0.89}, "refractive_indices_for_light_polarised": {"across c": 1.552, "along c": 1.843}}, "structure": {"cell": {"a": 3.096, "c": 3.94}, "sites": [["Li", "1a", 0, 0, 0], ["Li", "1d", "1/3", "2/3", 0.5], ["O", "2i", "2/3", "1/3", 0.1934]], "relaxed_in": "r²SCAN", "starting_structure": "a calculated one from the Alexandria database"}, "ground_state": {"method": "r²SCAN", "program": "dft", "energy_above_hull_meV_per_atom": 31, "magnetic_order": "none"}, "notes_on_the_results": {"notes": ["The electrons' response keeps r²SCAN's own gap, which is about 2.4 eV on its k-mesh, though a mesh can miss the band edges. The cell is clamped, as above its acoustic resonances, so the part that a piezoelectric strain adds is left out.", "The product n³r is largest for about the same light and field as r.", "The ratio of n³r to the clamped permittivity along the field is largest for about the same light and field as r.", "The remaining notes are on the crystal's structure and ground state.", "The crystal lies 31 meV per atom above another structure of this formula, one from the Materials Project in space group P6_3/mmc."]}, "run_times": {"this_property": ["r²SCAN DFPT Raman tensors and χ⁽²⁾ with their ground state (4 atoms, 384 k-points, 1,960-point k-mesh for the field's response in a reduced basis): 59 s on 16 vCPUs (AMD EPYC).", "r²SCAN DFPT Γ-point phonons, permittivity and Born charges with their ground state (4 atoms, 567 k-points, 800-point k-mesh for the field's response in a reduced basis): 30 s on 4 vCPUs (AMD EPYC).", "Together these used 18 vCPU-minutes."]}}